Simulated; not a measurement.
{"formula": "PtAu2F8", "space_group": "P-1", "property": "band gap under pressure", "method": {"name": "r²SCAN+rVV10, from cells of slightly less and more volume with the shape and atoms relaxed, at 0 K", "program": "dft", "known_error": "In our tests of r²SCAN on nine mostly stiff crystals without moments, the gap's dE/d ln V was on average 1.0 eV from the measured one and its dE/dP 7 meV per GPa, though a soft crystal's error per GPa can be many times that."}, "notes": ["Its molecules, chains or layers are only weakly bound to one another, so the modulus, and any slope per GPa, is rough.", "The slopes leave out spin–orbit coupling, which can change them."], "caution": "The crystal's structure or ground state is in some doubt; see the notes after the results.", "values": {"gap_slope_with_pressure_meV_per_GPa": 50.3, "gap_slope_with_log_volume_eV": -2.13, "least_direct_gap_slope_with_log_volume_eV": -2.21, "hydrostatic_bulk_modulus_GPa": 42.4}, "structure": {"cell": {"a": 5.386, "b": 5.648, "c": 6.161, "alpha": 82.35, "beta": 76.6, "gamma": 56.22}, "sites": [["Pt", "1a", 0, 0, 0], ["Au", "2i", 0.2531, 0.5163, 0.5904], ["F", "2i", 0.1634, 0.93, 0.2663], ["F", "2i", 0.2153, 0.4015, 0.32], ["F", "2i", 0.2862, 0.614, 0.8807], ["F", "2i", 0.2661, 0.1193, 0.8391]], "relaxed_in": "r²SCAN+rVV10", "starting_structure": "a calculated one from the Alexandria database"}, "ground_state": {"method": "r²SCAN+rVV10", "program": "dft", "energy_above_hull_meV_per_atom": 46, "band_gap_eV": 0.22, "band_gap_with_spin_orbit_eV": 0.25, "magnetic_order": "none"}, "notes_on_the_results": {"notes": ["With 1% less and more volume (steps of 0.01 in ln V), and the shape and atoms relaxed, the pressure changes by +0.44 and −0.41 GPa, which is a bulk modulus of 42.4 GPa. Each 1% of volume changes a by 0.18%, b by 0.28% and c by 0.19%, and the angles too.", "The r²SCAN+rVV10 gap changes by +22 meV when squeezed and by −21 meV when stretched, so dE/d ln V is −2.13 eV and dE/dP is 50.3 meV per GPa.", "The least direct gap changes by +22 meV when squeezed and by −22 meV when stretched, so its dE/d ln V is −2.21 eV and its dE/dP is 52.2 meV per GPa.", "The remaining notes are on the crystal's structure and ground state.", "In r²SCAN+rVV10, a gap as narrow as this crystal's is often half the real one, or less."]}, "run_times": {"this_property": ["r²SCAN+rVV10 relaxation in a fixed cell, 11 runs (11 atoms, 252 k-points): from 8 s (1 step) to 31 s (7 steps) on 16 vCPUs (AMD EPYC), summing to 3.4 min.", "r²SCAN+rVV10 single point with band energies, 2 runs (11 atoms, 168 k-points): 12 s (bands at 405 k-points) and 13 s (bands at 455 k-points) on 16 vCPUs (AMD EPYC).", "Together these used 61 vCPU-minutes."]}}